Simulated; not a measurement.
{"formula": "BaAg2BiAs", "space_group": "P4/nmm", "property": "electric field gradients and quadrupole couplings", "method": {"name": "r²SCAN+rVV10", "program": "dft", "known_error": "In our tests on 74 crystals, 83 quadrupole couplings of various elements lay typically 10% from the measured ones, and within 25% four times in five, though small ones can be far off."}, "notes": ["The gradients are for atoms at rest. Vzz is the tensor's principal value of largest size. A coupling is the size of eQVzz/h, for the isotope's tabulated quadrupole moment Q (Stone, IAEA, INDC(NDS)-0833, 2021, and for Bi arXiv:2503.19488). A site's number counts its element's sites in the structure's order. The gradients are calculated with harder PAW data than usual, which can change the gradients at elements other than Bi by about a tenth.", "Spin–orbit coupling is left out, which can move the gradients at and beside Bi. In our tests it moved some heavy elements' by next to nothing, and Bi's in Bi₂Se₃ by over half."], "caution": "Some of these results are doubtful; see the notes after them.", "structure": {"origin_choice": 2, "cell": {"a": 4.702, "c": 11.658}, "sites": [["Ba", "2c", 0.25, 0.25, 0.2197], ["Ag", "2a", 0.75, 0.25, 0], ["Ag", "2c", 0.25, 0.25, 0.6577], ["Bi", "2b", 0.75, 0.25, 0.5], ["As", "2c", 0.25, 0.25, 0.8763]], "relaxed_in": "r²SCAN+rVV10", "starting_structure": "a calculated one from the Open Quantum Materials Database"}, "values": {"sites": {"Ba": {"Vzz_1e21_V_per_m2": 3.8, "asymmetry": 0.0, "isotope": "137Ba", "quadrupole_coupling_size_MHz": 21.7, "highest_NQR_line_MHz": 10.8}, "Ag1": {"Vzz_1e21_V_per_m2": 1.14, "asymmetry": 0.0}, "Ag2": {"Vzz_1e21_V_per_m2": -9.84, "asymmetry": 0.0}, "Bi": {"Vzz_1e21_V_per_m2": -56.9, "asymmetry": 0.0, "Vzz_axis": "along c", "isotope": "209Bi", "quadrupole_coupling_size_MHz": 581, "highest_NQR_line_MHz": 96.8}, "As": {"Vzz_1e21_V_per_m2": 5.06, "asymmetry": 0.0, "isotope": "75As", "quadrupole_coupling_size_MHz": 38.1, "highest_NQR_line_MHz": 19.0}}}, "ground_state": {"method": "r²SCAN+rVV10", "program": "dft", "energy_above_hull_meV_per_atom": 20, "magnetic_order": "none"}, "notes_on_the_results": {"notes": ["By Löwdin's projections, Bi's p orbital along the axis of Vzz holds 1.37 electrons, and the two across it 1.05 each on average. These counts move charge from anions to cations, so they compare only between sites with like neighbours, and to about 0.03 electron. In our tests such counts followed large changes of a gradient, but not always those of about 10%.", "At Ba, Ag1, Ag2 and As, a coarser mesh of k-points may change the gradient by up to a quarter, or by 0.04 × 10²¹ V/m² where it is small."]}, "run_times": {"this_property": ["r²SCAN+rVV10 single point with electric field gradients, 2 runs (10 atoms, 800 eV cutoff): 40 s (726 k-points) and 54 s (1,568 k-points) on 16 vCPUs (AMD EPYC).", "r²SCAN+rVV10 single point (10 atoms, 384 k-points): 37 s on 4 vCPUs (AMD EPYC).", "Together these used 28 vCPU-minutes."]}}